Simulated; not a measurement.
{"material": "GaN with Sr on 4.17% of the cation sites and Si on 4.17% of the cation sites, stress-free", "series": ["GaN with 2 X on cation sites and 2 Si on cation sites, in a cell of 48 formula units, stress-free: the element X changes", "GaN with 2 Sr on cation sites and 2 X on cation sites, in a cell of 48 formula units, stress-free: the element X changes", "GaN with n Sr on cation sites and n Si on cation sites, in a cell of 48 formula units, stress-free: the number n changes"], "method": "Plane-wave PAW DFT in our DFT code, with static nuclei, in a neutral periodic cell of 48 formula units, Ga44Sr2Si2N48. Structures were searched with the learned potential PET-MAD, which also proposed the steps, and relaxed on r²SCAN+rVV10's forces at the k-point (¼, ¼, ¼). Values in r²SCAN, PBEsol and LDA are each relaxed again in that functional, on its own lattice, and HSE06's are single points on the r²SCAN+rVV10 structures. Energies, gaps and charges are taken on four k-points that include Γ, after a search for lower electronic states, which also tries spin in the main method, and in the others if the gap is narrow. A gap is between the last filled and the first empty level there, a defect's included. The smooth cutoff is centred at 570 eV, or 510 eV in HSE06. The cell's size and c/a are free, and it keeps its hexagonal or cubic shape. The cations are in one fixed quasi-random arrangement. Coordinations are Hoppe's effective ones, with their weighted bond lengths. The layered structure is the wurtzite's own cell, relaxed with each column's mean buckling held at zero, so it needn't be a minimum. Rock salt and zinc blende have a quasi-random arrangement of their own. Two cells' levels are lined up by the mean electrostatic potential at their N atoms. There is no vibrational, surface or interface energy.", "known_errors": ["The checks against measurements give mean differences, for r²SCAN+rVV10 unless another method is named. Our marks were set beforehand. A value's is in brackets, and changes between compositions or stresses have to be within 50% of their size, with 80% going the right way.", "The lattice constant a, against AlScN and GaScN films: 0.8% off on 13 values (mark 1%); the changes are 31% off; 9 of 9 go the right way. This met our marks.", "The ratio c/a, against AlScN, AlBN, GaScN and ZnMgO films: 0.9% off on 20 values (mark 1.5%); the changes are 33% off; 12 of 12 go the right way. This met our marks.", "The HSE06 gap, against AlScN, AlBN, AlYN and ZnMgO films: 12% off on 13 values (mark 10%); the changes are 39% off; 7 of 8 go the right way. This missed our marks.", "The dopant's share past which rock salt is lower than wurtzite, against where it first appears in films: 33% off on 4 values (mark 25%). This missed our marks. It's 49% against 35 to 40% in AlScN, 37% against 58% in ZnMgO, and 19% against 30% in AlCrN.", "Other dopants weren't checked, nor the effects of vacancies or strain.", "VASP's r²SCAN+rVV10 differs by 1% on 7 energies (of 339 meV per formula unit on average).", "In undoped crystals, on 33 energies (of 350 meV per formula unit on average), the differences from the RPA are 3% for r²SCAN+rVV10, 5% for r²SCAN, 9% for PBEsol, 6% for LDA and 4% for HSE06.", "A doped cell's stress-free phases are searched twice, the second time harder. So a lower form may remain.", "Another quasi-random arrangement of the dopants changed 36 energies between phases by 5% on average, and 27 meV per formula unit at most."], "doubts": ["Some of these results are doubtful; see the notes after them."], "energy_over_the_wurtzite_phase_meV_per_formula_unit": {"layered hexagonal (held flat)": {"r²SCAN+rVV10": 489.6, "r²SCAN": 495.5, "PBEsol": 458.6, "LDA": 475.8, "HSE06": 491.4, "methods_agree_on_the_sign": "yes"}, "rock salt": {"r²SCAN+rVV10": 847.8, "r²SCAN": 900.1, "LDA": 816.4, "HSE06": 909.0, "methods_agree_on_the_sign": "yes among these, but there is no value in PBEsol"}, "zinc blende": {"r²SCAN+rVV10": 32.9, "r²SCAN": 33.2, "PBEsol": 29.4, "LDA": 29.2, "HSE06": 37.4, "methods_agree_on_the_sign": "yes"}}, "lowest_of_these": {"r²SCAN+rVV10": "wurtzite", "r²SCAN": "wurtzite", "PBEsol": "wurtzite", "LDA": "wurtzite", "HSE06": "wurtzite"}, "changes": {"from": "GaN, stress-free", "the layered hexagonal (held flat) phase's energy over the wurtzite phase's, in meV per formula unit": {"r²SCAN+rVV10": -0.6, "r²SCAN": 0.1, "PBEsol": -9.5, "LDA": -11.2, "HSE06": 1.7, "methods_agree_on_the_sign": "too close to tell"}, "the rock salt phase's energy over the wurtzite phase's, in meV per formula unit": {"r²SCAN+rVV10": -43.5, "r²SCAN": -47.0, "LDA": -64.2, "HSE06": -46.1, "methods_agree_on_the_sign": "yes among these, but there is no value in PBEsol"}, "the zinc blende phase's energy over the wurtzite phase's, in meV per formula unit": {"r²SCAN+rVV10": 19.2, "r²SCAN": 19.2, "PBEsol": 17.8, "LDA": 18.4, "HSE06": 18.5, "methods_agree_on_the_sign": "yes"}, "the wurtzite phase's gap, in eV": {"r²SCAN+rVV10": -0.36, "r²SCAN": -0.35, "PBEsol": -0.35, "LDA": -0.37, "HSE06": -0.3, "methods_agree_on_the_sign": "yes"}, "the wurtzite phase's last filled and first empty levels, in eV": {"HSE06": [0.15, -0.15]}}, "phases": {"wurtzite": {"search": "PET-MAD relaxed 51 starts, of which 51 kept this phase, and r²SCAN+rVV10 refined 2.", "r²SCAN+rVV10": {"a_A": 3.196, "c_A": 5.205, "c_over_a": 1.628, "mean_u": 0.3768, "least_and_most_buckling_of_a_column_A": [0.4, 0.78], "volume_per_cation_site_A3": 23.03, "by_element": {"Ga": {"coordination": 4.0, "bond_A": 1.947, "bader_charge_e": 1.66}, "Sr": {"coordination": 4.0, "bond_A": 2.35, "bader_charge_e": 1.44}, "Si": {"coordination": 4.0, "bond_A": 1.777, "bader_charge_e": 3.14}, "N": {"coordination": 3.8, "bond_A": 1.937, "bader_charge_e": -1.71}}}, "r²SCAN": {"a_A": 3.204, "c_A": 5.216}, "PBEsol": {"a_A": 3.202, "c_A": 5.215}, "LDA": {"a_A": 3.172, "c_A": 5.169}, "gap_eV": {"r²SCAN+rVV10": 2.01, "r²SCAN": 2.01, "PBEsol": 1.54, "LDA": 1.76, "HSE06": 2.96}}, "layered hexagonal (held flat)": {"r²SCAN+rVV10": {"a_A": 3.333, "c_A": 4.695, "c_over_a": 1.409, "mean_u": 0.5, "least_and_most_buckling_of_a_column_A": [0.0, 0.0], "volume_per_cation_site_A3": 22.59, "by_element": {"Ga": {"coordination": 3.6, "bond_A": 1.947, "bader_charge_e": 1.69}, "Sr": {"coordination": 4.6, "bond_A": 2.336, "bader_charge_e": 1.41}, "Si": {"coordination": 4.5, "bond_A": 1.863, "bader_charge_e": 3.11}, "N": {"coordination": 3.5, "bond_A": 1.941, "bader_charge_e": -1.74}}}, "r²SCAN": {"a_A": 3.333, "c_A": 4.743}, "PBEsol": {"a_A": 3.34, "c_A": 4.704}, "LDA": {"a_A": 3.311, "c_A": 4.655}, "gap_eV": {"r²SCAN+rVV10": 1.75, "r²SCAN": 1.72, "PBEsol": 1.3, "LDA": 1.55, "HSE06": 2.57}, "last_filled_and_first_empty_levels'_shifts_from_the_wurtzite_phase_eV": {"HSE06": [0.28, -0.11]}}, "rock salt": {"search": "PET-MAD relaxed 59 starts, of which 55 kept this phase, and r²SCAN+rVV10 refined 4.", "r²SCAN+rVV10": {"a_A": 4.255, "volume_per_cation_site_A3": 19.26, "by_element": {"Ga": {"coordination": 5.7, "bond_A": 2.105, "bader_charge_e": 1.73}, "Si": {"coordination": 5.9, "bond_A": 1.957, "bader_charge_e": 3.09}, "Sr": {"coordination": 6.0, "bond_A": 2.372, "bader_charge_e": 1.42}, "N": {"coordination": 5.6, "bond_A": 2.098, "bader_charge_e": -1.77}}}, "r²SCAN": {"a_A": 4.266}, "LDA": {"a_A": 4.225}, "gap_eV": {"r²SCAN+rVV10": 0.85, "r²SCAN": 0.84, "LDA": 0.34, "HSE06": 1.63}, "last_filled_and_first_empty_levels'_shifts_from_the_wurtzite_phase_eV": {"HSE06": [0.04, -1.29]}}, "zinc blende": {"search": "PET-MAD relaxed 51 starts, of which 51 kept this phase, and r²SCAN+rVV10 refined 2.", "r²SCAN+rVV10": {"a_A": 4.517, "volume_per_cation_site_A3": 23.04, "by_element": {"Ga": {"coordination": 4.0, "bond_A": 1.948, "bader_charge_e": 1.65}, "Si": {"coordination": 4.0, "bond_A": 1.779, "bader_charge_e": 3.13}, "Sr": {"coordination": 4.0, "bond_A": 2.324, "bader_charge_e": 1.41}, "N": {"coordination": 3.8, "bond_A": 1.938, "bader_charge_e": -1.7}}}, "r²SCAN": {"a_A": 4.527}, "PBEsol": {"a_A": 4.525}, "LDA": {"a_A": 4.483}, "gap_eV": {"r²SCAN+rVV10": 1.39, "r²SCAN": 1.38, "PBEsol": 0.97, "LDA": 1.18, "HSE06": 2.3}, "last_filled_and_first_empty_levels'_shifts_from_the_wurtzite_phase_eV": {"HSE06": [0.49, -0.17]}}}, "r²SCAN+rVV10_structure_of_the_wurtzite_phase": {"cell_A": [[9.589, 0.0, 0.0], [0.0, 11.072, 0.0], [0.0, 0.0, 10.41]], "fractional_positions": {"Ga": "0.9981 0.0011 0.0019; 0.1656 0.2519 0.9982; 0.9992 0.1675 0.2497; 0.1657 0.4164 0.2504; 0.9998 0.9989 0.4989; 0.1673 0.2584 0.4986; 0.0000 0.1679 0.7487; 0.1639 0.4184 0.7453; 0.0011 0.4991 0.9979; 0.1663 0.7471 0.0002; 0.9993 0.6643 0.2511; 0.1632 0.9145 0.2474; 0.9964 0.5005 0.5027; 0.1595 0.7471 0.5003; 0.9983 0.6655 0.7490; 0.1607 0.9146 0.7602; 0.3335 0.9981 0.9970; 0.5035 0.2504 0.0082; 0.3320 0.1707 0.2437; 0.4975 0.4197 0.2499; 0.4975 0.2525 0.4939; 0.3326 0.1604 0.7584; 0.3335 0.5003 0.0057; 0.5030 0.7449 0.9994; 0.3335 0.6654 0.2510; 0.5061 0.9142 0.2468; 0.5052 0.7456 0.4971; 0.3287 0.6709 0.7445; 0.5021 0.9124 0.7585; 0.6688 0.0000 0.0001; 0.8326 0.2493 0.9978; 0.6688 0.1659 0.2512; 0.8361 0.4165 0.2499; 0.6688 0.9972 0.5004; 0.8327 0.2479 0.5007; 0.6650 0.1587 0.7463; 0.8350 0.4176 0.7488; 0.6701 0.5023 0.0064; 0.8325 0.7498 0.9994; 0.8318 0.9178 0.2524; 0.6725 0.5035 0.4952; 0.8347 0.7530 0.4975; 0.6731 0.6696 0.7471; 0.8369 0.9170 0.7499", "Sr": "0.3363 0.0074 0.5069; 0.4972 0.4143 0.7480", "Si": "0.3254 0.5067 0.4966; 0.6687 0.6670 0.2510", "N": "0.9965 0.0004 0.1881; 0.1623 0.2524 0.1845; 0.0022 0.1690 0.4386; 0.1729 0.4302 0.4393; 0.0014 0.0022 0.6884; 0.1689 0.2502 0.6881; 0.9999 0.1670 0.9368; 0.1697 0.4186 0.9342; 0.0003 0.4997 0.1865; 0.1671 0.7461 0.1875; 0.9948 0.6624 0.4376; 0.1424 0.9012 0.4274; 0.9994 0.4990 0.6891; 0.1615 0.7528 0.6888; 0.9983 0.6659 0.9387; 0.1615 0.9137 0.9481; 0.3350 0.9977 0.1905; 0.5052 0.2517 0.1944; 0.3293 0.2021 0.4199; 0.4869 0.4324 0.4473; 0.3305 0.9918 0.7326; 0.4960 0.2142 0.6720; 0.3351 0.1700 0.9468; 0.5035 0.4187 0.9744; 0.3299 0.5011 0.1926; 0.5138 0.7382 0.1914; 0.3323 0.6583 0.4396; 0.5268 0.8997 0.4262; 0.3034 0.5166 0.6599; 0.5014 0.7471 0.6857; 0.3343 0.6650 0.9354; 0.5044 0.9115 0.9474; 0.6695 0.0010 0.1862; 0.8324 0.2517 0.1864; 0.6665 0.1664 0.4374; 0.8346 0.4129 0.4356; 0.6686 0.9921 0.6894; 0.8309 0.2495 0.6888; 0.6659 0.1660 0.9363; 0.8328 0.4168 0.9392; 0.6703 0.5145 0.1995; 0.8205 0.7439 0.1928; 0.6715 0.6657 0.4211; 0.8343 0.9186 0.4383; 0.6950 0.5154 0.6739; 0.8372 0.7539 0.6853; 0.6691 0.6654 0.9360; 0.8343 0.9155 0.9389"}}, "notes_on_the_results": {"doubts": ["In PBEsol, the rock salt phase distorted past our own limit of 0.40 Å rms. It ended 0.57 Å rms from that lattice's sites."]}, "run_times": ["one phase's search with PET-MAD, and its r²SCAN+rVV10 relaxations in our DFT code, 6 runs (96 atoms): 110 to 457 s each on 8 vCPUs (AMD EPYC, AMD EPYC 9755, Intel Xeon).", "one route's r²SCAN+rVV10 relaxations and elastic bands in our DFT code, with starts and steps from PET-MAD (96 atoms): 784 s on 8 vCPUs (AMD EPYC 9755).", "r²SCAN+rVV10 single points in our DFT code, with a search for lower electronic states and Bader charges (96 atoms): 669 s on 8 vCPUs (AMD EPYC 9755).", "the phases, bands and saddle relaxed again in r²SCAN, in our DFT code, with steps from PET-MAD (96 atoms): 877 s on 8 vCPUs (AMD EPYC 9755).", "r²SCAN single points in our DFT code, with a search for lower electronic states (96 atoms): 213 s on 8 vCPUs (AMD EPYC 9755).", "the phases, bands and saddle relaxed again in PBEsol, in our DFT code, with steps from PET-MAD (96 atoms): 624 s on 8 vCPUs (AMD EPYC 9755).", "PBEsol single points in our DFT code, with a search for lower electronic states (96 atoms): 81 s on 8 vCPUs (AMD EPYC 9755).", "the phases, bands and saddle relaxed again in LDA, in our DFT code, with steps from PET-MAD (96 atoms): 388 s on 8 vCPUs (AMD EPYC 9755).", "LDA single points in our DFT code, with a search for lower electronic states (96 atoms): 162 s on 8 vCPUs (AMD EPYC 9755).", "HSE06 single points in our DFT code, with a search for lower electronic states (96 atoms): 58 s on one H100."]}